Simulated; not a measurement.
{"formula": "MnGeO3", "space_group": "Pbca", "property": "sound speeds, the Debye temperature, and rough estimates of the thermal conductivity", "method": {"name": "Christoffel's equation for sound, starting from the crystal as relaxed in optB86b-vdW", "program": "VASP 6.6.1", "in_general": "The elastic constants, from strained cells in the ground state's own method, give the speeds and the Debye temperature. Cahill's model gives the conductivity of a glass, and Slack's formula a rough one for the crystal, with no scattering calculated and the anharmonicity guessed from Poisson's ratio. In our test on 51 measured crystals, with r²SCAN's elastic constants, Slack's was typically off by a factor of 2.6, either way. The ground state's own program gives the stresses. Our own scripts fit the elastic constants to them, and apply the published formulas."}, "values": {"longitudinal_sound_speed_of_a_polycrystal_in_km/s": null, "shear_sound_speed_of_a_polycrystal_in_km/s": null, "Debye_mean_of_the_sound_speeds_in_km/s": null, "highest_sound_speed_in_any_direction_in_km/s": null, "lowest_sound_speed_in_any_direction_in_km/s": null, "acoustic_impedance_of_a_polycrystal_in_MRayl": null, "Debye_temperature_from_the_elastic_constants_in_K": null, "least_lattice_thermal_conductivity_at_300_K_by_Cahill's_model_in_W/(m_K)": null, "lattice_thermal_conductivity_at_300_K_by_Slack's_formula_in_W/(m_K)": null}, "structure": {"cell": {"a": 5.474, "b": 19.38, "c": 9.241}, "sites": [["Mn", "8c", 0.1394, 0.1232, 0.1518], ["Mn", "8c", 0.1515, 0.1225, 0.5129], ["Ge", "8c", 0.0368, 0.7294, 0.6569], ["Ge", "8c", 0.2014, 0.028, 0.8365], ["O", "8c", 0.0251, 0.68, 0.1621], ["O", "8c", 0.0467, 0.6902, 0.4866], ["O", "8c", 0.1157, 0.5558, 0.6815], ["O", "8c", 0.1734, 0.5697, 0.9859], ["O", "8c", 0.1782, 0.1923, 0.7205], ["O", "8c", 0.1961, 0.5631, 0.3373]], "relaxed_in": "optB86b-vdW", "starting_structure": "a calculated one from the Materials Project"}, "notes_on_the_results": {"notes": ["Sound, from the elastic constants by VASP's optB86b-vdW: not settled, since a strained cell's calculation failed."]}, "run_times": {"this_calculation": ["The learned potential PET-OMat, finite-difference Hessian to precondition DFT's relaxation (80 atoms): 50 s on 4 vCPUs (AMD EPYC).", "VASP, optB86b-vdW relaxation in a fixed cell for the elastic constants, unfinished (80 atoms, 135 k-points, spin-polarised): 5.0 h on 32 vCPUs (AMD EPYC).", "Together these used 160 vCPU-hours."]}}